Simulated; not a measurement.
{"formula": "Se", "space_group": "P3_121", "property": "point defect", "of": {"defect": "Cl on Se's site"}, "method": {"name": "HSE06 supercell at one k-point, with the atoms held where r²SCAN+rVV10 left them after a search in PBEsol, and corrected for its size", "program": "VASP 6.6.1, with our DFT code for the band gap and the permittivities, and pydefect 0.10.1 for the correction", "known_error": "Twenty donors' levels were 0.13 eV from measured ones on average, but the eight deeper than 0.1 eV were 0.3 off and the worst 1.2."}, "notes": ["Charges from +1 to −1 were calculated, in a supercell of 54 atoms whose images lie 12.5 Å apart. There, at one mean-value k-point, away from Γ, VASP relaxed ten defect structures with PBEsol, and then, with r²SCAN+rVV10, the best at each charge that the defect held. A relaxation stops, often at its first step in the second functional, once it is predicted to gain under 4 meV more in the first or 8 meV in the second, and that gain is counted. One that runs out of steps may have up to 50 meV left. The size correction (after Kumagai and Oba) uses a static permittivity of 9.9 to 15.6 by axis.", "Only the nearest neighbours are listed, so longer bonds may be left out."], "caution": "The crystal's structure or ground state is in some doubt; see the notes after the results.", "values": {"host_band_gap_eV": 1.57, "stable_charges": [1, 0, -1], "transition_levels": [{"charges": "+1/0", "above_valence_band_eV": 0.52, "below_conduction_band_eV": 1.05}, {"charges": "0/-1", "above_valence_band_eV": 0.95, "below_conduction_band_eV": 0.62}]}, "structure": {"cell": {"a": 4.299, "c": 5.036}, "sites": [["Se", "3a", 0.2282, 0, "1/3"]], "relaxed_in": "r²SCAN+rVV10", "starting_structure": "a measured one from the Crystallography Open Database"}, "ground_state": {"method": "r²SCAN+rVV10", "program": "our DFT code", "energy_above_hull_meV_per_atom": 0, "magnetic_order": "none"}, "notes_on_the_results": {"notes": ["VASP then ran HSE06 on three of the defect's structures and on the perfect cell, with the atoms held. Those are the states that were stable in r²SCAN or might become so, and the hybrid hasn't tested any other charge. The valence-band top is the perfect cell's highest level, moved by r²SCAN's step from its k-point to the true top, and the gap of 1.6 eV is HSE06's by our DFT code.", "As the Fermi level rises through the gap, the defect's charge goes from +1 to 0, then −1. (+1/0) lies 0.52 eV above the valence-band top and 1.05 eV below the conduction-band bottom. (0/−1) lies 0.95 eV above the valence-band top and 0.62 eV below the conduction-band bottom.", "Counting from the valence-band top, the study from r²SCAN+rVV10's energies, in the same gap, has (+1/0) at 0.47 eV; (0/−1) at 0.85 eV.", "At a charge of +1, it has 2 Se at 2.56 to 2.71 Å, where Se had 2 Se at 2.39 Å, and lies 0.4 Å off the site. At a charge of 0, with one unpaired electron and 58% of the atoms' spin on one Se, it has 1 Se at 2.31 Å, where Se had 2 Se at 2.39 Å (of which 1 Se is now 3.17 Å away), and lies 0.5 Å off the site. At a charge of −1, it has 1 Se at 2.33 Å, where Se had 2 Se at 2.39 Å (of which 1 Se is now 3.48 Å away), and lies 0.5 Å off the site, and one Se atom has moved 1.4 Å away from the defect's site.", "The remaining notes are on the crystal's structure and ground state.", "At its size, the gap in r²SCAN+rVV10 is typically 20 to 40% too narrow, by our tests, and can be under half the real one."]}, "run_times": {"this_property": ["Our DFT code, r²SCAN single point, 2 runs (3 atoms): 6 s (135 k-points) and 7 s (486 k-points) on 4 vCPUs (AMD EPYC).", "Our DFT code, r²SCAN single point with band energies, 6 runs (3 atoms): from 5 s (135 k-points, bands at 32 k-points) to 8 s (135 k-points, bands at 106 k-points) on 4 vCPUs (AMD EPYC), summing to 39 s.", "Our DFT code, HSE06 single point with band energies (3 atoms, 243 k-points, bands at 5 k-points): 43 s on 16 vCPUs (AMD EPYC).", "Our DFT code, r²SCAN DFPT Γ-point phonons, permittivity and Born charges with their ground state (3 atoms, 288 k-points, 12×12×12 k-mesh for the density and further k-points of its own for the field's response): 79 s on 4 vCPUs (AMD EPYC).", "pydefect, finite-size charge corrections, 11 runs: 2 to 3 s each on 4 vCPUs, summing to 30 s.", "Its runs, timed or not, include those on the perfect crystal, and the semilocal search for the defect's structures."]}}